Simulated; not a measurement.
{"formula": "BaCaMnTe3", "space_group": "Cmcm", "property": "dielectric response", "method": {"name": "r²SCAN+rVV10 finite displacements for the vibrations and the Born charges, by forces and Berry phases, and PBEsol+U (U = 3.9 eV on Mn) perturbation theory for the electronic permittivity, at 0 K, in its magnetic order and averaged over that order's domains", "program": "dft", "known_error": "In our tests on magnetic insulators, nearly all with a U, PBEsol's electronic permittivity on its own structures was typically 17% above the measured one (17 crystals, whose mean errors ran from 5 to 40%), and in CrN, where it stood in as it does here, both permittivities were about 35% above those of one measured film."}, "notes": ["The indices and the reflectance, at normal incidence, hold well below the gap and above the vibrations, and the polarisability is by Clausius and Mossotti's relation. A single permittivity is a mean over directions, and the single index and the reflectance follow from the mean electronic permittivity. The principal indices are listed lowest first, and the birefringence is their spread.", "Tensors have x along a and y in the plane of a and b, and a Born tensor is that of the atom at its site's listed position, with a row for each direction of the field. An element's sites are numbered in the structure's order.", "The listed frequencies are harmonic, at Γ and transverse, with each degenerate set given once. Stability away from Γ wasn't calculated.", "The values leave out spin–orbit coupling.", "The remaining notes are on the crystal's structure and ground state.", "Without a U, the gap in r²SCAN+rVV10 of a compound with moments on an open d shell can be several times too narrow.", "With spin–orbit coupling a gap in r²SCAN+rVV10 is usually too narrow, so it needn't be nearer the real one than the gap without.", "r²SCAN+rVV10 can choose the wrong magnetic order, or give one to a crystal that really has none."], "caution": "Some of these results are doubtful; see the notes after them.", "values": {"static_permittivity": 12.7, "electronic_permittivity": 7.07, "ionic_permittivity": 5.61, "refractive_index": 2.66, "principal_refractive_indices": [2.609, 2.681, 2.686], "birefringence": 0.077, "reflectance_below_the_gap": 0.206, "electronic_polarisability_Å3_per_formula_unit": 31.9, "static_permittivity_tensor": [[12.1, 0, 0], [0, 11.4, 0], [0, 0, 14.6]], "electronic_permittivity_tensor": [[7.21, 0, 0], [0, 6.81, 0], [0, 0, 7.19]], "born_charges_e": [{"site": "Ba", "mean": 2.81, "tensor": [[2.76, 0, 0], [0, 3.15, 0], [0, 0, 2.53]]}, {"site": "Ca", "mean": 2.13, "tensor": [[2.36, 0, 0], [0, 1.62, 0.35], [0, 0.52, 2.4]]}, {"site": "Mn", "mean": 1.59, "tensor": [[1.77, 0, 0], [0, 1.24, 0], [0, 0, 1.75]]}, {"site": "Te1", "mean": -2.19, "tensor": [[-2.73, 0, 0], [0, -2.02, 0], [0, 0, -1.82]]}, {"site": "Te2", "mean": -2.17, "tensor": [[-2.08, 0, 0], [0, -1.99, 0.05], [0, 0.04, -2.43]]}], "infrared_active_frequencies_cm-1": [29, 75, 78, 80, 81, 86, 91, 114, 156, 159, 162, 170, 194, 195, 211, 220], "permittivity_that_each_adds": [1.02, 0.02, 0.0, 0.61, 0.09, 0.53, 1.01, 0.14, 0.95, 0.45, 0.05, 0.13, 0.36, 0.19, 0.02, 0.05], "other_optical_frequencies_cm-1": [42, 46, 47, 58, 69, 78, 82, 86, 94, 96, 106, 113, 119, 157, 169, 191, 203], "highest_polar_longitudinal_frequency_cm-1": 224}, "structure": {"cell": {"a": 4.559, "b": 15.016, "c": 11.677}, "sites": [["Ba", "4c", 0, 0.2487, 0.25], ["Ca", "4a", 0, 0, 0], ["Mn", "4c", 0, 0.532, 0.25], ["Te", "4c", 0, 0.9273, 0.25], ["Te", "8f", 0, 0.3604, 0.565]], "relaxed_in": "r²SCAN+rVV10", "starting_structure": "a calculated one from the Open Quantum Materials Database"}, "ground_state": {"method": "r²SCAN+rVV10", "program": "dft", "energy_above_hull_meV_per_atom": 10, "magnetic_order": "antiferromagnetic"}, "notes_on_the_results": {"notes": ["Those differ slightly, which adds to the error of any difference between the runs, and can by itself fail a check.", "Perturbation theory here doesn't take r²SCAN with spin, so the electronic permittivity is PBEsol+U's, on the same structure. HSE06 gave no electronic permittivity. The response to a field didn't converge with the k-points of our usual mesh, and no finer one was run. So PBEsol stood in for HSE06, with a U of 3.9 eV on Mn. In our tests PBEsol+U's value was 8 to 34% above HSE06's in seven magnets, and 81% in one with a narrow gap, so it doesn't compare well with another crystal's in HSE06.", "Of the 5.61 that the ions add to the mean permittivity, 1.02 comes from the vibration at 29 cm⁻¹ (kinetic energy 56% Te and 31% Ba), 1.01 from that at 91 cm⁻¹ (64% Ba and 34% Te) and 0.95 from that at 156 cm⁻¹ (80% Ca and 17% Te). The polar vibrations' mean frequency, weighted by what each adds and taken over inverse squares, is 59 cm⁻¹.", "The lowest optical vibration's kinetic energy is 56% Te and 31% Ba, and the highest one's 54% Ca, 32% Mn and 13% Te.", "The structure's symmetry forbids piezoelectricity.", "For comparison, the crystal was relaxed again and calculated wholly in PBEsol, with a U of 3.9 eV on Mn, without dispersion forces. Its volume there is 1.8% smaller. Its gap on the k-mesh is then 1.39 eV. That gives a mean electronic permittivity of 7.23 and a static one of 13.5, with the lowest vibration at 25 cm⁻¹. That relaxation, and any run in PBEsol with phonons or Berry phases, count in this record's times, but not in its values.", "A separate calculation in HSE06, on the structure that is given, and free to go on to a finer k-mesh, gave a mean electronic permittivity of 6.17.", "The remaining notes are on the crystal's structure and ground state.", "The ground state's band edges weren't searched for again with spin–orbit coupling, so its gap with that may be too wide."]}, "run_times": {"this_property": ["r²SCAN+rVV10 finite-difference Γ-point phonons with their ground state (24 atoms, 20 k-points, spin-polarised): 8.5 min on 16 vCPUs (AMD EPYC).", "r²SCAN+rVV10 single point with Berry-phase polarisation, 22 runs (24 atoms, 48 k-points, spin-polarised): 31 s to 2.8 min each on 16 vCPUs, summing to 35 min.", "HSE06 single point (24 atoms, 6 k-points, spin-polarised): 74 s on 16 vCPUs (Intel Xeon).", "HSE06 DFPT permittivity and Born charges with their ground state (24 atoms, 6 k-points, spin-polarised): 34 min on 32 vCPUs (AMD EPYC).", "PBEsol+U single point (24 atoms, 12 k-points, spin-polarised): 36 s on 4 vCPUs (AMD EPYC).", "PBEsol+U single point, 2 runs (24 atoms, spin-polarised): 18 s (48 k-points) and 25 s (60 k-points) on 16 vCPUs.", "PBEsol+U single point with band energies, 4 runs (24 atoms, spin-polarised): from 47 s (60 k-points, bands at 26 k-points) to 2.3 min (48 k-points, bands at 63 k-points) on 16 vCPUs, summing to 5.8 min.", "PBEsol+U DFPT permittivity and Born charges with their ground state (24 atoms, 6 k-points, spin-polarised): 3.9 min on 16 vCPUs (Intel Xeon).", "PBEsol+U DFPT permittivity and Born charges with their ground state (24 atoms, 20 k-points, further k-points of its own for the field's response, spin-polarised): 97 s on 16 vCPUs (AMD EPYC).", "PBEsol+U relaxation (24 atoms, 12 k-points, spin-polarised, 5 steps): 20 s on 16 vCPUs (AMD EPYC).", "PBEsol+U DFPT Γ-point phonons, permittivity and Born charges with their ground state (24 atoms, 36 k-points, further k-points of its own for the field's response, spin-polarised): 9.9 min on 16 vCPUs (Intel Xeon).", "Together these used 36 vCPU-hours."]}}